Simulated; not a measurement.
{"formula": "Li2TlAlO4", "space_group": "I-42m", "property": "Bader charges", "method": {"name": "r²SCAN, with Bader's analysis of the density", "program": "our DFT code", "known_error": "In our tests on over 100 crystals, our DFT code's and VASP's mean charges of an element differed by 0.01 e in the median, and by about 0.3 e at most, in perchlorates, where our DFT code's match a calculation with all the electrons."}, "notes": ["A Bader charge is not an oxidation state: in a salt it's usually smaller, and in an alloy it also counts how the atoms share the space.", "Our own script averages the atoms' charges, and gives any maximum of the density on a bond between two like atoms of a non-metal or metalloid to those atoms.", "The values leave out spin–orbit coupling.", "The remaining notes are on the crystal's structure and ground state.", "The gap in r²SCAN is typically 20 to 30% too narrow, by our tests."], "structure": {"cell": {"a": 4.655, "c": 8.484}, "sites": [["Li", "4d", 0, 0.5, 0.25], ["Tl", "2a", 0, 0, 0], ["Al", "2b", 0, 0, 0.5], ["O", "8i", 0.2148, 0.2148, 0.3743]], "relaxed_in": "r²SCAN", "starting_structure": "a calculated one from the Alexandria database"}, "values": {"mean_charges_e": {"Li": 0.89, "Tl": 1.48, "Al": 2.55, "O": -1.45}, "mean_basin_volumes_Å3": {"Li": 3.0, "Tl": 18.5, "Al": 3.6, "O": 16.0}}, "ground_state": {"method": "r²SCAN", "program": "our DFT code", "energy_above_hull_meV_per_atom": 37, "magnetic_order": "none"}, "run_times": {"this_property": ["Our DFT code, r²SCAN single point with Bader charges (8 atoms, 432 k-points): 13 s on 4 vCPUs (Intel Xeon)."]}}